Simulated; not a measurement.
{"formula": "Cs3LaPu2Se6", "space_group": "C2/m", "property": "orbital make-up of the electronic states", "method": {"name": "r²SCAN+rVV10, with Löwdin's projections of the states", "program": "our DFT code", "known_error": "In our tests on 61 crystals, our DFT code and VASP agreed within 0.05 eV on a centre and 1 point on a share nine times in ten, but another choice of orbitals often changes a share by 10 to 60% of itself, and typically moves a centre by 0.1 eV, or by 0.3 for an early metal's d and 0.7 for a metal's p."}, "notes": ["Our DFT code projects the states on free atoms' orbitals, made orthogonal by Löwdin's method, and our own script averages over energy, so counts and shares are approximate.", "A shell's centre is the mean energy of the middle 80% of its filled states, over all its element's atoms, and its marks are the means around their 10% and 90% points. Its count includes its share of the bonds, so a formally empty shell has one too.", "Energies are from the valence-band top, and states are counted down to −12 eV, or −17 for Cs 5p, La 5d, Pu 6d and Se 4p. A shell may have gaps between its marks, so its centre is a mean and needn't be a level. Weight in a distant band can pull a mark far out, and the centre too.", "In reality the 5f states of Pu are much changed by spin–orbit coupling and by correlation, which are left out, so their figures are only a rough guide.", "The shares of the highest filled and the lowest empty state are means over any states that are degenerate with them. Those within 0.3 eV can differ, since a flatter band nearby can outweigh that state.", "The rest of the states lies in shells that aren't named, such as most elements' outer s, or in no orbital, as between the atoms. Most metals' empty p shells aren't projected on, so their neighbours' counts and shares take in part of that weight.", "The empty d shell of Cs isn't projected on, so the other atoms' shares take in part of that weight.", "The d shells of La and Pu are wide enough to take in part of the neighbours' states, so their weight in the filled states can be too high.", "The f shell of La is empty in the free atom, so its count is mixed in from other states, and its weight in the filled states depends much on the projection.", "These states are calculated without spin–orbit coupling, which would split Cs 5p and Se 4p.", "The remaining notes are on the crystal's structure and ground state.", "A partly filled 5f shell has several states in r²SCAN, and a calculation can end in one that is up to 0.1 eV per atom above the lowest, with another gap and another ranking of the magnetic orders.", "r²SCAN puts the filled 5f levels of plutonium too high and the empty ones too low, so the real gap may be much wider than r²SCAN's.", "r²SCAN+rVV10 can choose the wrong magnetic order, or give one to a crystal that really has none."], "caution": "The crystal's structure or ground state is in some doubt; see the notes after the results.", "values": {"filled_shells": {"Cs 5p": {"electrons_per_atom": 6.0, "centre_eV": -9.01, "lower_mark_eV": -9.4, "upper_mark_eV": -8.8}, "La 5d": {"electrons_per_atom": 1.7, "centre_eV": null, "lower_mark_eV": null, "upper_mark_eV": -1.7}, "La 4f": {"electrons_per_atom": 0.2, "centre_eV": -1.66, "lower_mark_eV": -2.6, "upper_mark_eV": -0.8}, "Pu 6d": {"electrons_per_atom": 2.0, "centre_eV": null, "lower_mark_eV": null, "upper_mark_eV": -1.9}, "Pu 5f": {"electrons_per_atom": 5.3, "centre_eV": -0.6, "lower_mark_eV": -1.8, "upper_mark_eV": 0.0}, "Se 4p": {"electrons_per_atom": 4.8, "centre_eV": -2.2, "lower_mark_eV": -3.2, "upper_mark_eV": -1.4}}, "shares_within_0.3_eV_of_the_valence_band_top_percent": {"Pu 5f": 91, "Se 4p": 6, "La 5d": 1, "Pu 6d": 1, "the rest": 1}, "shares_within_0.3_eV_of_the_conduction_band_bottom_percent": {"Pu 5f": 88, "Se 4p": 6, "La 5d": 2, "Pu 6d": 1, "La 4f": 1, "the rest": 3}, "shares_of_the_highest_filled_state_percent": {"Pu 5f": 98, "Se 4p": 2}, "shares_of_the_lowest_empty_state_percent": {"Pu 5f": 93, "Se 4p": 3, "La 5d": 1, "Pu 6d": 1, "the rest": 1}}, "structure": {"cell": {"a": 7.581, "b": 13.129, "c": 8.67, "beta": 106.97}, "sites": [["Cs", "2a", 0, 0, 0], ["Cs", "4g", 0, 0.3352, 0], ["La", "2d", 0, 0.5, 0.5], ["Pu", "4h", 0, 0.1668, 0.5], ["Se", "4i", 0.2231, 0, 0.6893], ["Se", "8j", 0.2334, 0.3299, 0.6901]], "relaxed_in": "r²SCAN+rVV10", "starting_structure": "a calculated one from the Alexandria database"}, "ground_state": {"method": "r²SCAN+rVV10", "program": "our DFT code", "energy_above_hull_meV_per_atom": 3, "magnetic_order": "antiferromagnetic", "kind_of_order_is_decided_in_this_method": false}, "notes_on_the_results": {"notes": ["Part of La 5d lies far down, among the s bands, which pull its lower mark down to −10.9 eV, and can pull its centre too, which comes out at −3.17 eV, so neither is given as a value.", "Part of Pu 6d lies far down, among the s bands, which pull its lower mark down to −12.3 eV, and can pull its centre too, which comes out at −4.18 eV, so neither is given as a value.", "The highest energy at which Cs 5p holds most of the states is −8.73 eV, and the next band begins 4.95 eV above that.", "The remaining notes are on the crystal's structure and ground state.", "The ground state's moments on plutonium are the spins alone, without the orbital moments that spin–orbit coupling brings. The real moments on plutonium, and their order, may be quite different, or they may vanish.", "In its magnetic order, a distortion shifts atoms by up to 0.02 Å, which is averaged out in the structure that is given."]}, "run_times": {"this_property": ["Our DFT code, r²SCAN+rVV10 single point with density of states (48 atoms, 3×3×3 k-mesh, 150-point k-mesh for the density of states, spin-polarised): 38 min on 16 vCPUs (Intel Xeon)."]}}